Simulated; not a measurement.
{"formula": "NaLiIrF6", "space_group": "P-31c", "property": "band gap", "method": {"name": "HSE06, without phonons or spin–orbit coupling", "program": "The DFT code (and the DFT code for the ground state's spin–orbit coupling)", "known_error": "In our one test on a magnet of a 4d or 5d metal HSE06's gap was about 2 eV wider than the measured one, and in 44 magnetic insulators of 3d metals it missed by 0.7 eV on average."}, "notes": ["The least direct gap is taken within one spin.", "Spin–orbit coupling, which is left out, may change this gap.", "An atomic sphere holds only a third to three quarters of a 4d or 5d ion's spin.", "The remaining notes are on the crystal's structure and ground state.", "The magnetic orders were compared without spin–orbit coupling, which is strong on Ir, and can change which is lowest.", "r²SCAN can choose the wrong magnetic order, or give one to a crystal that really has none."], "caution": "The crystal's structure or ground state is in some doubt; see the notes after the results.", "values": {"band_gap_eV": 2.11, "gap_type": "indirect", "valence_top_at": "M", "conduction_bottom_at": "Γ", "least_direct_gap_eV": 2.16, "least_direct_gap_at": "Γ", "band_gap_with_spin_orbit_eV": null, "sizes_of_the_largest_moments_within_atomic_spheres_μB": {"Ir": 0.55}}, "structure": {"cell": {"a": 5.189, "c": 9.748}, "sites": [["Na", "2b", 0, 0, 0], ["Li", "2c", "1/3", "2/3", 0.25], ["Ir", "2d", "2/3", "1/3", 0.25], ["F", "12i", 0.013, 0.3589, 0.6409]], "relaxed_in": "r²SCAN", "starting_structure": "a calculated one from the Alexandria database"}, "ground_state": {"method": "r²SCAN", "program": "The DFT code, and the DFT code for spin–orbit coupling, in r²SCAN's locally collinear form", "energy_above_hull_meV_per_atom": 11, "band_gap_eV": 0.5, "band_gap_with_spin_orbit_eV": 0.82, "magnetic_order": "ferromagnetic", "kind_of_order_is_decided_in_this_method": false}, "notes_on_the_results": {"notes": ["Both edges belong to the minority spin.", "HSE06 with spin–orbit coupling isn't set up here for magnets. The change that the coupling makes in r²SCAN would leave a gap of 2.44 eV, but what it does to this partly filled shell there needn't hold in HSE06.", "The remaining notes are on the crystal's structure and ground state.", "The magnetic order is undecided, since the lowest states are too close to rank with confidence.", "Spin–orbit coupling takes the ground state's largest spin moment from 0.53 to 0.07 μB.", "The two runs' gaps are 0.85 eV with the coupling and 0.52 eV without it, and the gap that is given adds that change to the ground state's own.", "With spin–orbit coupling, Ir's spin density can point many ways within each atom, and r²SCAN has no unique form for that. The run with it takes the locally collinear form, which follows the spin's direction at each point. The gap and Ir's spin can depend strongly on that choice, and on the code. The projected form, which is the DFT code's default and takes only the spin along one axis, tends to give narrower gaps, and the multicollinear form wider ones. None is known to be the most accurate."]}, "run_times": {"this_property": ["HSE06 single point with band energies (18 atoms, 48 k-points, bands at 2 k-points, spin-polarised): 29 s on 16 vCPUs (AMD EPYC)."]}}